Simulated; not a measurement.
{"formula": "Sr3Ni4In4", "space_group": "I-43m", "property": "electric field gradients and quadrupole couplings", "method": {"name": "r²SCAN", "program": "our DFT code", "known_error": "In our tests on 74 crystals, 83 quadrupole couplings of various elements lay typically 10% from the measured ones, and within 25% four times in five, though small ones can be far off."}, "notes": ["The gradients are for atoms at rest. Vzz is the tensor's principal value of largest size. A coupling is the size of eQVzz/h, for the isotope's tabulated quadrupole moment Q (Stone, IAEA, INDC(NDS)-0833, 2021).", "Spin–orbit coupling is left out, which can move the gradients at and beside In. In our tests it moved some heavy elements' by next to nothing, and Bi's in Bi₂Se₃ by over half.", "The gradient at Ni is less sure than the known error says. In our repeats of gradients over 0.3 × 10²¹ V/m² that passed our other checks, our DFT code's and VASP's sizes differed by over a quarter at 17 of 48 sites of Ni and 12 of 44 of Ir, against 4% of all others."], "caution": "Some of these results are doubtful; see the notes after them.", "structure": {"cell": {"a": 7.915}, "sites": [["Sr", "6b", 0, 0.5, 0.5], ["Ni", "8c", 0.1117, 0.1117, 0.1117], ["In", "8c", 0.298, 0.298, 0.298]], "relaxed_in": "r²SCAN", "starting_structure": "a calculated one, made by putting other elements into a structure from the Materials Project or the Crystallography Open Database and relaxing it with the learned potential PET-OMat"}, "values": {"sites": {"Sr": {"Vzz_1e21_V_per_m2": -9.96, "asymmetry": 0.0, "isotope": "87Sr", "quadrupole_coupling_size_MHz": 73.4, "highest_NQR_line_MHz": 12.2}, "Ni": {"Vzz_1e21_V_per_m2": -0.42, "asymmetry": 0.0, "isotope": "61Ni", "quadrupole_coupling_size_MHz": 1.63, "highest_NQR_line_MHz": 0.813}, "In": {"Vzz_1e21_V_per_m2": -16.8, "asymmetry": 0.0, "Vzz_axis": "along ⟨111⟩ (towards a neighbouring Ni)", "isotope": "115In", "quadrupole_coupling_size_MHz": 314, "highest_NQR_line_MHz": 52.3}}}, "ground_state": {"method": "r²SCAN", "program": "our DFT code", "energy_above_hull_meV_per_atom": 43, "magnetic_order": "none"}, "notes_on_the_results": {"notes": ["Among the atoms of In, Vzz lies along 4 different directions.", "By Löwdin's projections, In's p orbital along the axis of Vzz holds 0.87 electrons, and the two across it 0.74 each on average. These counts move charge from anions to cations, so they compare only between sites with like neighbours, and to about 0.03 electron. In our tests an imbalance of under 0.2 electron followed the gradient poorly.", "At Sr and Ni, a coarser mesh of k-points may change the gradient by up to a quarter, or by 0.04 × 10²¹ V/m² where it is small."]}, "run_times": {"this_property": ["Our DFT code, r²SCAN single point with electric field gradients, 2 runs (11 atoms): 26 s (8×8×8 k-mesh) and 37 s (10×10×10 k-mesh) on 4 vCPUs (AMD EPYC).", "Our DFT code, r²SCAN single point (11 atoms, 8×8×8 k-mesh): 30 s on 4 vCPUs (AMD EPYC).", "Together these used 6.2 vCPU-minutes."]}}